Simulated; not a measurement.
{"formula": "Li8N2Se", "space_group": "I4_1md", "property": "Bader charges", "method": {"name": "r²SCAN, with Bader's analysis of the density", "program": "our DFT code", "known_error": "In our tests on over 100 crystals, our DFT code's and VASP's mean charges of an element differed by 0.01 e in the median, and by about 0.3 e at most, in perchlorates, where our DFT code's match a calculation with all the electrons."}, "notes": ["A Bader charge is not an oxidation state: in a salt it's usually smaller, and in an alloy it also counts how the atoms share the space.", "Our own script averages the atoms' charges, and gives any maximum of the density on a bond between two like atoms of a non-metal or metalloid to those atoms.", "The remaining notes are on the crystal's structure and ground state.", "The gap in r²SCAN is typically 20 to 30% too narrow, by our tests."], "structure": {"cell": {"a": 7.02, "c": 9.897}, "sites": [["Li", "4a", 0, 0, 0], ["Li", "4a", 0, 0, 0.4229], ["Li", "8b", 0, 0.1533, 0.1935], ["Li", "16c", 0.1881, 0.2353, 0.5584], ["N", "8b", 0, 0.2685, 0.3841], ["Se", "4a", 0, 0, 0.7349]], "relaxed_in": "r²SCAN", "starting_structure": "a calculated one from the Materials Project"}, "values": {"mean_charges_e": {"Li": 0.85, "N": -2.5, "Se": -1.81}, "mean_basin_volumes_Å3": {"Li": 3.4, "N": 25.0, "Se": 44.8}}, "ground_state": {"method": "r²SCAN", "program": "our DFT code", "energy_above_hull_meV_per_atom": 0, "magnetic_order": "none"}, "run_times": {"this_property": ["Our DFT code, r²SCAN single point with Bader charges (22 atoms, 192 k-points): 22 s on 4 vCPUs (AMD EPYC)."]}}